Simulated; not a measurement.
{"material": "amorphous In₆₄Zn₂₁Sn₁₅ oxide", "family": "amorphous oxide semiconductors", "design": {"base": "In", "second": "Sn", "second_percent": 15, "third": "Zn", "third_percent": 21, "fourth": null, "fourth_percent": 0}, "nominal_atomic_percent": {"In": 25.91, "O": 59.51, "Sn": 6.07, "Zn": 8.5}, "method": "The learned potential PET-MAD-S 1.6 cooled 6 melts of about 100 atoms (starting temperature 3200 to 3500 K) at 70 to 230 K/ps, with its pressure corrected to DFT's, to 45% of their starting temperature, and then to 300 K in a few ps. r²SCAN+rVV10 then relaxed each glass's atoms and volume at 0 K. Springs kept the hot anions from pairing. So fast a quench leaves more disorder than a real glass has, and the composition may really crystallise or unmix. VASP then calculated the cells in r²SCAN+rVV10 at one k-point, without spin. A cell counts as relaxed if no force is over 0.15 eV/Å. A learned potential proposes how the ions follow a strain or a field, and directions in which it slides are pinned. That can leave one cell's modulus a fifth too high. The moduli are Voigt's averages, an upper bound. Neighbours are counted within 1.32 times the cation's usual distance to its three nearest anions, and their means are over the cations. The mean bond length averages each kind of bond's median. The formation energy is from the elements' crystals and molecules, whose runs had their own cutoff and k-meshes, with no correction. The electrons' responses are plain r²SCAN's. ε∞ is from our DFT code, by perturbation theory on a 3×3×3 mesh, with the cells as VASP had relaxed them. The ions' part of κ is VASP's, with Born charges from a finite field at one k-point. The spectrum is VASP's, of independent electrons on a 3×3×3 mesh, with the empty bands raised by HSE06's shift. Tauc's line is fitted where α is 30,000 to 200,000 per cm, and no gap is given where it ends well below the cells' lowest transitions. The index is at 633 nm, from our DFT code's ε∞, with that spectrum's dispersion.", "check_against_measurements": {"summary": "Against measurements on dense films and bulk glasses of oxides and oxynitrides, this method's mean error, and its root-mean-square error in a change, were: density 1% low and 5% (45 cases); Young's modulus 18% low and 21% (29 cases); index 1% high and 3% (34 cases); dielectric constant κ 3% low and 37% (76 cases); Tauc gap 13% low and 23% (31 cases, and 1 with no value). Over amorphous materials of all sorts, they were 1% high and 2% for 50 bond lengths, and 1% high and 13% for 53 coordination numbers. No formation energy or thermal conductivity was compared. Those cases had ε∞ from VASP's finite field at one k-point, so the index and κ with our DFT code's ε∞ haven't been compared with measurements.", "properties": {"density": {"bar": "met", "least_change_taken_as_resolved": "12%"}, "Young's modulus": {"bar": "missed, with an error in a change of 21% (23% among films), against a bar of 11% and 64% for predicting no change", "least_change_taken_as_resolved": "26%"}, "refractive index": {"bar": "missed, with an error in a change of 4.1% among films, against a bar of 3.5% and 19% for predicting no change", "least_change_taken_as_resolved": "7%"}, "dielectric constant κ": {"bar": "missed, with an error in a change of 37% (45% among films), against a bar of 15% and 90% for predicting no change", "least_change_taken_as_resolved": "57%"}, "mean bond length": {"bar": "missed, with an error in a change of 2.7% among films, against a bar of 2% and 22% for predicting no change", "least_change_taken_as_resolved": "4%"}, "mean coordination number": {"bar": "missed, with an error in a change of 13% (15% among films), against a bar of 10% and 69% for predicting no change", "least_change_taken_as_resolved": "17%"}}}, "density_g_per_cm3": {"mean": 6.628, "standard_error": 0.046, "cells": 6}, "youngs_modulus_gpa": {"mean": 106.56, "standard_error": 5.711, "cells": 6}, "refractive_index": {"mean": 2.188, "standard_error": 0.012, "cells": 4}, "static_dielectric_constant": {"mean": 15.878, "standard_error": 0.34, "cells": 4}, "mean_coordination": {"mean": 5.374, "standard_error": 0.032, "cells": 6}, "mean_bond_length_angstrom": {"mean": 2.117, "standard_error": 0.002, "cells": 6}, "formation_energy_ev_per_atom": {"mean": -1.741, "standard_error": 0.006, "cells": 6}, "reuss_lower_bound_on_youngs_modulus_gpa": 93.602, "neighbours": {"In": {"O": {"number": 5.577, "median_distance_angstrom": 2.155}}, "O": {"In": {"number": 2.437, "median_distance_angstrom": 2.155}, "Sn": {"number": 0.58, "median_distance_angstrom": 2.067}, "Zn": {"number": 0.641, "median_distance_angstrom": 2.016}}, "Sn": {"O": {"number": 5.75, "median_distance_angstrom": 2.067}}, "Zn": {"O": {"number": 4.49, "median_distance_angstrom": 2.016}}}, "notes_on_the_results": {"remarks": ["3 of the 6 melts showed Bragg peaks at first, and ended amorphous only when cooled again, faster.", "HSE06's highest filled and lowest empty levels at Γ, which may be a defect's, lie 2.01, 2.11, 2.10, 2.25 eV apart in the cells. It puts the six levels on each side of the gap 1.12 eV further apart, on average, than r²SCAN does.", "No Tauc gap is given, since the fitted line ends below the cells' lowest transitions.", "The cells' own indices are 2.186, 2.177, 2.222, 2.168, and those cells' mean density is 6.625 g/cm³."]}, "run_times": ["r²SCAN response to a field in our DFT code, 4 runs (99 to 101 atoms): 27 to 43 s each on one H100."]}